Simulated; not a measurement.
{"formula": "SrCa2BiN", "space_group": "P4/mmm", "property": "orbital make-up of the electronic states", "method": {"name": "r²SCAN+rVV10, with Löwdin's projections of the states", "program": "our DFT code", "known_error": "In our tests on 61 crystals, our DFT code and VASP agreed within 0.05 eV on a centre and 1 point on a share nine times in ten, but another choice of orbitals often changes a share by 10 to 60% of itself, and typically moves a centre by 0.1 eV, or by 0.3 for an early metal's d and 0.7 for a metal's p."}, "notes": ["Our DFT code projects the states on free atoms' orbitals, made orthogonal by Löwdin's method, and our own script averages over energy, so counts and shares are approximate.", "A shell's centre is the mean energy of the middle 80% of its filled states, over all its element's atoms, and its marks are the means around their 10% and 90% points. Its count includes its share of the bonds, so a formally empty shell has one too.", "What a shell has below the lowest energy that is counted, as in the 2s bands of N, O and F, is left out, so its count can be short.", "Energies are from the valence-band top, and states are counted down to −12 eV, or −17 for Bi 6s. A shell may have gaps between its marks, so its centre is a mean and needn't be a level. Weight in a distant band can pull a mark far out, and the centre too.", "The shares of the highest filled and the lowest empty state are means over any states that are degenerate with them. Those within 0.3 eV can differ, since a flatter band nearby can outweigh that state.", "The rest of the states lies in shells that aren't named, such as most elements' outer s, or in no orbital, as between the atoms. Most metals' empty p shells aren't projected on, so their neighbours' counts and shares take in part of that weight.", "The empty d shells of Sr and Ca are projected on for the shares, and not for the counts.", "The d shells of Sr and Ca are wide enough to take in part of the neighbours' states, so their weight in the filled states can be too high.", "These states are calculated without spin–orbit coupling, which would split Bi 6p, and could mix or swap the make-up of the band edges.", "The remaining notes are on the crystal's structure and ground state.", "The ground state's two gaps alone don't show whether spin–orbit coupling has inverted the bands.", "Without spin–orbit coupling, the gap in r²SCAN+rVV10 of a compound of Pb, Bi or Po can be far wider than the real one, as it is in PbTe and Bi₂Te₃.", "With spin–orbit coupling a gap in r²SCAN+rVV10 is usually too narrow, unless the bands are inverted, so it needn't be nearer the real one than the gap without."], "values": {"filled_shells": {"Bi 6s": {"electrons_per_atom": 1.8, "centre_eV": -10.47, "lower_mark_eV": -10.6, "upper_mark_eV": -10.4}, "Bi 6p": {"electrons_per_atom": 4.9, "centre_eV": -1.97, "lower_mark_eV": -3.0, "upper_mark_eV": -1.2}, "N 2p": {"electrons_per_atom": 4.9, "centre_eV": -1.59, "lower_mark_eV": -2.7, "upper_mark_eV": -0.9}}, "shares_within_0.3_eV_of_the_valence_band_top_percent": {"N 2p": 58, "Bi 6p": 30, "Ca 3d": 6, "Sr 4d": 3, "the rest": 3}, "shares_within_0.3_eV_of_the_conduction_band_bottom_percent": {"Ca 3d": 55, "Sr 4d": 21, "Bi 6s": 2, "Bi 6p": 2, "N 2p": 1, "the rest": 19}, "shares_of_the_highest_filled_state_percent": {"N 2p": 72, "Bi 6p": 25, "the rest": 4}, "shares_of_the_lowest_empty_state_percent": {"Ca 3d": 66, "Bi 6s": 4, "Sr 4d": 3, "the rest": 26}}, "structure": {"cell": {"a": 4.905, "c": 5.155}, "sites": [["Sr", "1a", 0, 0, 0], ["Ca", "2e", 0, 0.5, 0.5], ["Bi", "1c", 0.5, 0.5, 0], ["N", "1b", 0, 0, 0.5]], "relaxed_in": "r²SCAN+rVV10", "starting_structure": "a calculated one from the Alexandria database"}, "ground_state": {"method": "r²SCAN+rVV10", "program": "our DFT code", "energy_above_hull_meV_per_atom": 20, "magnetic_order": "none"}, "run_times": {"this_property": ["Our DFT code, r²SCAN+rVV10 single point with density of states, 2 runs (5 atoms, 6×6×6 k-mesh, 1,584-point k-mesh for the density of states): 7 to 8 s each on 16 vCPUs (AMD EPYC).", "Of these, the runs added for the analysis of the shells (methods run: r²SCAN+rVV10) used 2.1 vCPU-minutes.", "Of these, the runs added for the analysis of the band edges (methods run: r²SCAN+rVV10) used 1.9 vCPU-minutes.", "A calculation may also rest on runs that weren't added for it."]}}